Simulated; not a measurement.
{"formula": "PtS", "space_group": "P4_2/m", "property": "orbital make-up of the electronic states", "method": {"name": "r²SCAN, with Löwdin's projections of the states", "program": "our DFT code", "known_error": "In our tests on 61 crystals, our DFT code and VASP agreed within 0.05 eV on a centre and 1 point on a share nine times in ten, but another choice of orbitals often changes a share by 10 to 60% of itself, and typically moves a centre by 0.1 eV, or by 0.3 for an early metal's d and 0.7 for a metal's p."}, "notes": ["Our DFT code projects the states on free atoms' orbitals, made orthogonal by Löwdin's method, and our own script averages over energy, so counts and shares are approximate.", "A shell's centre is the mean energy of the middle 80% of its filled states, over all its element's atoms, and its marks are the means around their 10% and 90% points. Its count includes its share of the bonds, so a formally empty shell has one too.", "Energies are from the valence-band top, and states are counted down to −12 eV, or −17 for S 3p. A shell may have gaps between its marks, so its centre is a mean and needn't be a level. Weight in a distant band can pull a mark far out, and the centre too.", "The shares of the highest filled and the lowest empty state are means over any states that are degenerate with them. Those within 0.3 eV can differ, since a flatter band nearby can outweigh that state.", "The rest of the states lies in shells that aren't named, such as most elements' outer s, or in no orbital, as between the atoms. Most metals' empty p shells aren't projected on, so their neighbours' counts and shares take in part of that weight.", "These states are calculated without spin–orbit coupling, which would split Pt 5d.", "The remaining notes are on the crystal's structure and ground state.", "A real form can lie above another if it is made at high pressure or temperature. DFT can also misrank two forms, as r²SCAN puts rutile above anatase, and hcp Co above bcc."], "caution": "The crystal's structure or ground state is in some doubt; see the notes after the results.", "values": {"filled_shells": {"Pt 5d": {"electrons_per_atom": 8.7, "centre_eV": -2.89, "lower_mark_eV": -6.3, "upper_mark_eV": -1.0}, "S 3p": {"electrons_per_atom": 4.4, "centre_eV": -4.85, "lower_mark_eV": -7.3, "upper_mark_eV": -1.2}}, "shares_within_0.3_eV_of_the_valence_band_top_percent": {"Pt 5d": 79, "S 3p": 10, "the rest": 11}, "shares_within_0.3_eV_of_the_conduction_band_bottom_percent": {"Pt 5d": 57, "S 3p": 27, "the rest": 16}, "shares_of_the_highest_filled_state_percent": {"Pt 5d": 76, "S 3p": 14, "the rest": 9}, "shares_of_the_lowest_empty_state_percent": {"Pt 5d": 61, "S 3p": 22, "the rest": 16}}, "structure": {"cell": {"a": 6.449, "c": 6.618}, "sites": [["Pt", "2c", 0, 0.5, 0], ["Pt", "2e", 0, 0, 0.25], ["Pt", "4j", 0.4709, 0.2557, 0], ["S", "8k", 0.1936, 0.3073, 0.227]], "relaxed_in": "r²SCAN", "starting_structure": "a calculated one from the Materials Project"}, "ground_state": {"method": "r²SCAN", "program": "our DFT code", "energy_above_hull_meV_per_atom": 36, "magnetic_order": "none"}, "notes_on_the_results": {"notes": ["The remaining notes are on the crystal's structure and ground state.", "The crystal lies 36 meV per atom above another structure of this formula, a measured one (COD 1011334) in space group P4_2/mmc.", "In r²SCAN, a gap as narrow as this crystal's is often half the real one, or less."]}, "run_times": {"this_property": ["Our DFT code, r²SCAN single point with density of states (16 atoms, 5×5×5 k-mesh, 9×9×9 k-mesh for the density of states): 14 s on 16 vCPUs (AMD EPYC)."]}}